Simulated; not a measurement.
{"formula": "BN", "space_group": "P6_3/mmc", "property": "orbital make-up of the electronic states", "method": {"name": "r²SCAN+rVV10, with Löwdin's projections of the states", "program": "our DFT code", "known_error": "In our tests on 61 crystals, our DFT code and VASP agreed within 0.05 eV on a centre and 1 point on a share nine times in ten, but another choice of orbitals often changes a share by 10 to 60% of itself, and typically moves a centre by 0.1 eV, or by 0.3 for an early metal's d and 0.7 for a metal's p."}, "notes": ["Our DFT code projects the states on free atoms' orbitals, made orthogonal by Löwdin's method, and our own script averages over energy, so counts and shares are approximate.", "A shell's centre is the mean energy of the middle 80% of its filled states, over all its element's atoms, and its marks are the means around their 10% and 90% points. Its count includes its share of the bonds, so a formally empty shell has one too.", "What a shell has below the lowest energy that is counted, as in the 2s bands of N, O and F, is left out, so its count can be short.", "Energies are from the valence-band top, and states are counted down to −12 eV. A shell may have gaps between its marks, so its centre is a mean and needn't be a level. Weight in a distant band can pull a mark far out, and the centre too.", "The shares of the highest filled and the lowest empty state are means over any states that are degenerate with them. Those within 0.3 eV can differ, since a flatter band nearby can outweigh that state.", "The rest of the states lies in shells that aren't named, such as most elements' outer s, or in no orbital, as between the atoms.", "The remaining notes are on the crystal's structure and ground state.", "The gap in r²SCAN+rVV10 is typically 20 to 30% too narrow, by our tests."], "structure": {"cell": {"a": 2.501, "c": 6.525}, "sites": [["B", "2c", "1/3", "2/3", 0.25], ["N", "2d", "1/3", "2/3", 0.75]], "relaxed_in": "r²SCAN+rVV10", "starting_structure": "a measured one from the Crystallography Open Database"}, "values": {"filled_shells": {"B 2p": {"electrons_per_atom": 1.3, "centre_eV": -4.29, "lower_mark_eV": -7.7, "upper_mark_eV": -1.7}, "N 2p": {"electrons_per_atom": 4.2, "centre_eV": -4.23, "lower_mark_eV": -8.3, "upper_mark_eV": -1.0}}, "shares_within_0.3_eV_of_the_valence_band_top_percent": {"N 2p": 97, "B 2p": 2, "the rest": 1}, "shares_within_0.3_eV_of_the_conduction_band_bottom_percent": {"B 2p": 89, "N 2p": 4, "the rest": 7}, "shares_of_the_highest_filled_state_percent": {"N 2p": 99, "the rest": 1}, "shares_of_the_lowest_empty_state_percent": {"B 2p": 90, "N 2p": 2, "the rest": 7}}, "ground_state": {"method": "r²SCAN+rVV10", "program": "our DFT code", "energy_above_hull_meV_per_atom": 0, "magnetic_order": "none"}, "run_times": {"this_property": ["Our DFT code, r²SCAN+rVV10 single point with density of states (4 atoms, 576 k-points, 5,625-point k-mesh for the density of states): 4 s on 4 vCPUs (AMD EPYC)."]}}